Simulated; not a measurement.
{"formula": "Zr4Cu3Zn", "space_group": "P4/mmm", "property": "plasma frequency and Fermi velocity", "method": {"name": "r²SCAN", "program": "The DFT code and BoltzTraP2 26.3.1", "known_error": "In our tests on 28 metals, its plasma frequencies missed the measured ones by 13% in the median and were mostly too high, most of all in the magnets Fe and FeSn, at 1.7 and 2.6 times the measured."}, "notes": ["BoltzTraP2 interpolated the bands from 904 irreducible k-points. The sums over the Fermi surface are at 300 K, without spin–orbit coupling. The plasma frequency is Drude's, unscreened. All electrons are taken to have one mean free path λ, which isn't calculated. Correlations that make electrons heavier are left out.", "These are the figures of the magnetic order that is given, and can change much with that order.", "The remaining notes are on the crystal's structure and ground state.", "r²SCAN can give a metal moments that are too large, or that the real one lacks, and can choose the wrong order."], "structure": {"cell": {"a": 4.639, "c": 6.57}, "sites": [["Zr", "4i", 0, 0.5, 0.246], ["Cu", "1a", 0, 0, 0], ["Cu", "1b", 0, 0, 0.5], ["Cu", "1c", 0.5, 0.5, 0], ["Zn", "1d", 0.5, 0.5, 0.5]], "relaxed_in": "r²SCAN", "starting_structure": "a calculated one from the Alexandria database"}, "values": {"plasma_frequency_eV": 3.15, "rms_fermi_velocity_1e5_m_per_s": 3.52, "resistivity_times_mean_free_path_1e-16_ohm_m2": 19.1, "lowest_plasma_frequency_eV": 3.1, "highest_plasma_frequency_eV": 3.23, "resistivity_times_mean_free_path_along_best_axis_1e-16_ohm_m2": 18.2, "resistivity_times_mean_free_path_along_worst_axis_1e-16_ohm_m2": 19.6, "spin_polarisation_of_current_percent": -42}, "ground_state": {"method": "r²SCAN", "program": "dft", "energy_above_hull_meV_per_atom": 53, "magnetic_order": "ferromagnetic"}, "notes_on_the_results": {"notes": ["The plasma frequency is 3.10 eV in the ab plane and 3.23 along c, with a root mean square of 3.15.", "The resistivity times λ is 19.6 × 10⁻¹⁶ Ω m² in the ab plane and 18.2 along c, with a harmonic mean of 19.1.", "The mean plasma frequency is 1.69 eV for the majority spin and 2.65 eV for the minority spin, which add in squares. In these sums the two spins have 0.16 and 0.38 states per eV and atom, with root-mean-square velocities of 3.47 and 3.54 × 10⁵ m/s. With one relaxation time, the current's spin polarisation is 42%, in favour of the minority spin.", "The remaining notes are on the crystal's structure and ground state.", "The crystal's relaxation began in space group Pmma with 16 atoms in the primitive cell, and ended within 0.03 Å of the higher symmetry of space group P4/mmm."]}, "run_times": {"this_property": ["r²SCAN single point with band energies, 8 runs (8 atoms, 640 k-points, spin-polarised): from 10 s (bands at 144 k-points) to 37 s (bands at 320 k-points) on 16 vCPUs, summing to 3.4 min.", "BoltzTraP2, band interpolation and Boltzmann transport, 4 runs (8 atoms, 15 bands): from 6 s (60 irreducible k-points) to 11 s (904 irreducible k-points) on 4 vCPUs (AMD EPYC), summing to 29 s.", "Together these used 57 vCPU-minutes."]}}